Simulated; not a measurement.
{"formula": "Rb2Pd2NpSe4", "space_group": "C2/m", "property": "band gap", "method": {"name": "HSE06, without phonons or spin–orbit coupling", "program": "dft", "known_error": "In our tests HSE06 left no gap in two magnets that are measured to have one of about 1 eV or more."}, "notes": ["The calculation keeps the crystal's symmetry, so it could miss a gap that needs orbitals or charges to order, or atoms to pair.", "The remaining notes are on the crystal's structure and ground state.", "A partly filled 5f shell has several states in r²SCAN, and a calculation can end in one that is up to 0.1 eV per atom above the lowest, with another gap and another ranking of the magnetic orders. In our tests, r²SCAN's volumes for metals with moments on uranium, plutonium or americium ran from 6% too small to 15% too large.", "The ground state's moments on neptunium are the spins alone, without the orbital moments that spin–orbit coupling brings. The real moments on neptunium, and their order, may be quite different, and in many such metals they vanish.", "DFT can miss strong correlation in the 5f bands of neptunium, so the real states at the Fermi level may be quite different.", "r²SCAN+rVV10 can give a metal moments that are too large, or that the real one lacks, and can choose the wrong order."], "caution": "Some of these results are doubtful; see the notes after them.", "values": {"band_gap_eV": 0.0}, "structure": {"cell": {"a": 15.18, "b": 4.188, "c": 7.992, "beta": 108.89}, "sites": [["Rb", "4i", 0.1327, 0, 0.5693], ["Pd", "4i", 0.3107, 0, -0.0052], ["Np", "2a", 0, 0, 0], ["Se", "4i", 0.1955, 0, 0.175], ["Se", "4i", 0.4856, 0, 0.233]], "relaxed_in": "r²SCAN+rVV10", "starting_structure": "a calculated one from the Alexandria database"}, "ground_state": {"method": "r²SCAN+rVV10", "program": "dft", "energy_above_hull_meV_per_atom": 70, "band_gap_eV": 0.0, "band_gap_with_spin_orbit_eV": 0.0, "magnetic_order": "antiferromagnetic", "kind_of_order_is_decided_in_this_method": false}, "notes_on_the_results": {"notes": ["HSE06's state is the lower of two that were found with the d or f orbitals filled differently, by 12 meV per atom.", "The remaining notes are on the crystal's structure and ground state.", "The magnetic order is undecided, since the lowest states are too close to rank with confidence."]}, "run_times": {"this_property": ["HSE06 single point with band energies, 4 runs (18 atoms, 40 k-points, bands at 8 k-points, spin-polarised): 29 min to 2.9 h each on 32 vCPUs (Intel Xeon), summing to 5.0 h.", "PBEsol+U single point, 3 runs (18 atoms, 12 k-points, spin-polarised): 74 to 83 s each on 4 vCPUs (Intel Xeon), summing to 3.9 min.", "PBEsol+U search for the lowest filling of the orbitals (18 atoms, 12 k-points, spin-polarised, light settings): 52 s on 4 vCPUs (Intel Xeon).", "Together these used 159 vCPU-hours."]}}